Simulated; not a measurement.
{"formula": "Li5IrO5", "space_group": "C2/m", "property": "magnetic ground state among collinear orders", "method": {"name": "r²SCAN", "program": "dft", "known_error": "On oxides and halides that come out as metals without a U in our tests, it told rightly whether a magnet has a net moment or is an antiferromagnet in 25 of 44, and gave moments to 32 of 38 that have no magnetic order. Its competing phases and elements may have used any of our builds. Put on one zero, their energies agreed within 0.13 meV per atom in nine of ten, but about one magnetic run in fifty ended in another state."}, "notes": ["The moments are spins alone, and a site's is that within a sphere whose radius is about 0.4 of its atom's shortest bond. That holds only a third to three quarters of a 4d or 5d ion's spin.", "A label such as O1 counts that element's sites, in the structure's order.", "The values with spin–orbit coupling rest on a further run, with no atom moved and the spins started along c. All the others leave it out.", "Without a U, r²SCAN can turn an insulating oxide or halide with moments into a metal.", "The magnetic orders were compared without spin–orbit coupling, which is strong on Ir, and can change which is lowest.", "r²SCAN can give a metal moments that are too large, or that the real one lacks, and can choose the wrong order."], "caution": "Some of these results are doubtful; see the notes after them.", "structure": {"cell": {"a": 9.621, "b": 3.885, "c": 5.764, "beta": 108.42}, "sites": [["Li", "2a", 0, 0, 0], ["Li", "4i", 0.2902, 0, 0.1565], ["Li", "4i", 0.3077, 0, 0.6391], ["Ir", "2c", 0, 0, 0.5], ["O", "2d", 0, 0.5, 0.5], ["O", "4i", 0.1466, 0, 0.3251], ["O", "4i", 0.1546, 0, 0.82]], "relaxed_in": "r²SCAN", "starting_structure": "a calculated one, made by putting other elements into a structure from the Materials Project or the Crystallography Open Database and relaxing it with the learned potential PET-OMat"}, "values": {"magnetic_order": "antiferromagnetic", "kind_of_order_is_decided_in_this_method": true, "net_moment_μB_per_formula_unit": 0.0, "site_moments_μB": {"Ir": [0.85, -0.85], "O1": [0.22, -0.22], "O2": [0.08, -0.08], "O3": [0.12, -0.12]}, "with_spin_orbit": {"sizes_of_spin_moments_μB": {"Ir": 0.77, "O": {"from": 0.07, "to": 0.19}}}, "without_it_on_the_same_k_points": {"sizes_of_spin_moments_μB": {"Ir": 0.85, "O": {"from": 0.08, "to": 0.22}}}, "list_of_orders": [{"order": "the ground state's order (spins opposed in none of the Ir–Ir pairs at 3.88 Å, all at 5.19 Å and all at 5.77 Å)", "energy_meV_per_magnetic_atom": -12.1}, {"order": "spins opposed in none of the Ir–Ir pairs at 3.88 Å, none at 5.19 Å and all at 5.77 Å", "energy_meV_per_magnetic_atom": -9.0}, {"order": "spins opposed in none of the Ir–Ir pairs at 3.88 Å, all at 5.19 Å and none at 5.77 Å", "energy_meV_per_magnetic_atom": -4.3}, {"order": "parallel spins", "energy_meV_per_magnetic_atom": 0}, {"order": "spins opposed in all of the Ir–Ir pairs at 3.88 Å, half at 5.19 Å and all at 5.77 Å (0.5 μB on Ir)", "energy_meV_per_magnetic_atom": 71}]}, "ground_state": {"method": "r²SCAN", "program": "dft", "energy_above_hull_meV_per_atom": 24}, "notes_on_the_results": {"notes": ["By their coarse meshes of k-points, the list's energies can be several meV off.", "Spins are parallel out to 3.89 Å, and opposed in all of the Ir–Ir pairs at 5.19 Å and in all at 5.76 Å. The pairs that O bridges at over 140° are Ir–O–Ir at 3.89 Å (180°), all parallel.", "This is the lowest state found from seven collinear starts. The list's distances and energies, per Ir, are from rougher runs with fewer k-points, on the structure relaxed from parallel spins. With the two compared states relaxed and with the full k-points, this state lies 14.8 meV per Ir below parallel spins. The list leaves out further states, from +81 up.", "Spin–orbit coupling takes the ground state's density of states at the Fermi level from 0.09 to 0.11 per eV per atom.", "By the formula's charges, its Ir has four 5d electrons, and in an octahedron spin–orbit coupling usually leaves such an ion with no moment (J = 0). So the real crystal may well have no moments on Ir, and no order of them. In our tests K₂OsBr₆ and Ba₂YIrO₆ kept their moments even with the coupling, though both are really non-magnetic (Warzanowski et al., doi:10.1103/PhysRevB.108.125120, 2023; and Hammerath et al., arXiv:1707.06027, 2017)."]}}